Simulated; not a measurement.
{"formula": "Ba2Pt6BAs", "space_group": "R-3m", "property": "Bader charges", "method": {"name": "r²SCAN, with Bader's analysis of the density", "program": "our DFT code", "known_error": "In our tests on over 100 crystals, our DFT code's and VASP's mean charges of an element differed by 0.01 e in the median, and by about 0.3 e at most, in perchlorates, where our DFT code's match a calculation with all the electrons."}, "notes": ["A Bader charge is not an oxidation state: in a salt it's usually smaller, and in an alloy it also counts how the atoms share the space.", "Our own script averages the atoms' charges, and gives any maximum of the density on a bond between two like atoms of a non-metal or metalloid to those atoms.", "Electrons between the atoms, as in an electride, count as an atom's unless the density has a maximum there.", "The values leave out spin–orbit coupling."], "values": {"mean_charges_e": {"Ba": 1.34, "Pt": -0.49, "B": 0.21, "As": 0.05}, "mean_basin_volumes_Å3": {"Ba": 23.4, "Pt": 20.9, "B": 7.0, "As": 16.7}}, "structure": {"cell": {"a": 6.272, "c": 17.265}, "sites": [["Ba", "6c", 0, 0, 0.2121], ["Pt", "18h", 0.148, 0.852, 0.6137], ["B", "3a", 0, 0, 0], ["As", "3b", 0, 0, 0.5]], "relaxed_in": "r²SCAN", "starting_structure": "a calculated one from the Alexandria database"}, "ground_state": {"method": "r²SCAN", "program": "our DFT code", "energy_above_hull_meV_per_atom": 70, "magnetic_order": "none"}, "notes_on_the_results": {"notes": ["The remaining notes are on the crystal's structure and ground state.", "The crystal's relaxation began in space group C2/m with 10 atoms in the primitive cell, and ended within 0.03 Å of the higher symmetry of space group R-3m."]}, "run_times": {"this_property": ["Our DFT code, r²SCAN single point with Bader charges (10 atoms, 448 k-points): 24 s on 16 vCPUs (AMD EPYC)."]}}